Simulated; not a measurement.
{"material": "Mo5Si3", "structure_type": "W5Si3 type", "space_group": "I4/mcm (140)", "method": "Plane-wave PAW DFT, on a perfect, fully ordered crystal. r²SCAN, PBEsol and RPBE each relaxed it at 0 K within its space group, and searched its primitive cell for a lower electronic or magnetic state. Each keeps its own lattice. The main method is r²SCAN, whose lattice and moments any further method takes, with no such search. Spin–orbit coupling is left out unless it's named. The linearised Boltzmann equation was solved with harmonic phonons and their couplings from density-functional perturbation theory. It leaves out thermal expansion, anharmonicity, defects, and scattering by other electrons or by spins. A mean resistivity is that of the mean conductivity. A mean free path is the Fermi surface's ρλ over the resistivity, unless it's weighted by the current.", "lab_check": "This method missed its lab check. At room temperature the main method differed from the measured phonon-limited resistivities of 10 compounds by a factor of 1.6 on average (7 too low). Studies of one compound can differ by 70%. It differed from 16 less certain values, most of which include defects' resistance, by a factor of 1.9 on average (15 too low).", "conventional_cell_by_method": {"r²SCAN": {"a_A": 9.6412, "c_A": 4.8938}, "PBEsol": {"a_A": 9.6048, "c_A": 4.871}, "RPBE": {"a_A": 9.7244, "c_A": 4.9428}}, "primitive_cell_in_r²SCAN": {"vectors_A": [[-4.8206, 4.8206, 2.4469], [4.8206, -4.8206, 2.4469], [4.8206, 4.8206, -2.4469]], "fractional_sites": [["Si", 0.8328, 0.6672, 0.5], ["Si", 0.3328, 0.8328, 0.1656], ["Si", 0.6672, 0.1672, 0.8344], ["Si", 0.1672, 0.3328, 0.5], ["Si", 0.75, 0.75, 0.0], ["Si", 0.25, 0.25, 0.0], ["Mo", 0.9231, 0.2239, 0.1471], ["Mo", 0.0769, 0.7761, 0.8529], ["Mo", 0.2239, 0.0769, 0.3008], ["Mo", 0.7761, 0.9231, 0.6992], ["Mo", 0.2761, 0.5769, 0.8529], ["Mo", 0.4231, 0.2761, 0.6992], ["Mo", 0.5769, 0.7239, 0.3008], ["Mo", 0.7239, 0.4231, 0.1471], ["Mo", 0.25, 0.75, 0.5], ["Mo", 0.75, 0.25, 0.5]]}, "doubts": ["Some of these results are doubtful; see the notes after them."], "by_method": {"r²SCAN": {"resistivity_uohm_cm": {"295 K": {"along a": 39.7, "along c": 47.9, "mean": 42.1}, "373 K": {"along a": 51.9, "along c": 62.1, "mean": 54.9}, "673 K": {"along a": 100.0, "along c": 116.0, "mean": 105.0}}, "at_295_K": {"mean_free_path_nm": {"along a": 3.82, "along c": 3.68}, "current_weighted_mean_free_path_nm": {"along a": 4.24, "along c": 4.22}}, "on_the_0_K_Fermi_surface": {"electron_phonon_coupling": 0.492, "transport_coupling": {"along a": 0.473, "along c": 0.483}, "log_mean_phonon_meV": 22.3, "squared_plasma_energy_eV2": {"along a": 12.5, "along c": 10.4}}}, "PBEsol": {"resistivity_uohm_cm": {"295 K": {"along a": 41.2, "along c": 48.9, "mean": 43.5}, "373 K": {"along a": 53.4, "along c": 62.8, "mean": 56.2}, "673 K": {"along a": 101.0, "along c": 114.0, "mean": 105.0}}, "at_295_K": {"mean_free_path_nm": {"along a": 3.63, "along c": 3.38}, "current_weighted_mean_free_path_nm": {"along a": 4.08, "along c": 3.92}}, "on_the_0_K_Fermi_surface": {"electron_phonon_coupling": 0.492, "transport_coupling": {"along a": 0.466, "along c": 0.49}, "log_mean_phonon_meV": 22.3, "squared_plasma_energy_eV2": {"along a": 12.0, "along c": 10.3}}}, "RPBE": {"resistivity_uohm_cm": {"295 K": {"along a": 45.1, "along c": 54.4, "mean": 47.8}, "373 K": {"along a": 58.4, "along c": 69.8, "mean": 61.8}, "673 K": {"along a": 112.0, "along c": 129.0, "mean": 117.0}}, "at_295_K": {"mean_free_path_nm": {"along a": 3.43, "along c": 3.2}, "current_weighted_mean_free_path_nm": {"along a": 3.85, "along c": 3.72}}, "on_the_0_K_Fermi_surface": {"electron_phonon_coupling": 0.489, "transport_coupling": {"along a": 0.465, "along c": 0.486}, "log_mean_phonon_meV": 21.1, "squared_plasma_energy_eV2": {"along a": 11.1, "along c": 9.46}}}, "r²SCAN with spin–orbit coupling": {"resistivity_uohm_cm": {"295 K": {"along a": 41.2, "along c": 49.8, "mean": 43.8}, "373 K": {"along a": 53.9, "along c": 64.6, "mean": 57.0}, "673 K": {"along a": 104.0, "along c": 121.0, "mean": 109.0}}, "at_295_K": {"mean_free_path_nm": {"along a": 3.73, "along c": 3.59}, "current_weighted_mean_free_path_nm": {"along a": 4.15, "along c": 4.1}}, "on_the_0_K_Fermi_surface": {"electron_phonon_coupling": 0.492, "transport_coupling": {"along a": 0.474, "along c": 0.485}, "log_mean_phonon_meV": 22.3, "squared_plasma_energy_eV2": {"along a": 12.1, "along c": 10.1}}}}, "mean_resistivity_at_295_K": {"range_across_methods_as_percent_of_their_mean": 13.0, "over_copper's_in_the_same_functional": {"r²SCAN": 25.4, "PBEsol": 26.8, "RPBE": 25.6, "r²SCAN with spin–orbit coupling": 26.4}}, "convergence_in_r²SCAN_at_295_K": {"meshes": {"electrons": [12, 12, 12], "phonons": [3, 3, 3], "scattering": [12, 12, 12]}, "compared_with": "only a scattering mesh of half the divisions", "largest_change_of_the_resistivity_along_an_axis_percent": 0.0}, "notes_on_the_results": {"doubts": ["By 673 K its mean free path is as short as 1.4 nm, or a few atomic spacings, where the Boltzmann equation is unreliable."]}, "run_times": ["r²SCAN relaxation of the crystal, with a search for lower electronic states, in the DFT code (16 atoms): 53 s on one H200.", "PBEsol relaxation of the crystal, with a search for lower electronic states, in the DFT code (16 atoms): 477 s on 32 vCPUs (Intel Xeon).", "RPBE relaxation of the crystal, with a search for lower electronic states, in the DFT code (16 atoms): 361 s on 32 vCPUs (AMD EPYC).", "r²SCAN phonons and phonon-limited resistivity, in the DFT code, 2 runs (16 atoms): 4,683 to 5,504 s each on 32 vCPUs (AMD EPYC).", "PBEsol phonons and phonon-limited resistivity, in the DFT code, 2 runs (16 atoms): 6,830 to 10,910 s each on 32 vCPUs (AMD EPYC).", "RPBE phonons and phonon-limited resistivity, in the DFT code, 2 runs (16 atoms): 3,667 to 4,002 s each on 32 vCPUs (AMD EPYC).", "phonons and phonon-limited resistivity in the DFT code, with no result as it passed its time limit, 2 runs: 18,004 s each on 32 vCPUs (AMD EPYC, Intel Xeon).", "r²SCAN with spin–orbit coupling phonons and phonon-limited resistivity, in the DFT code, 2 runs (16 atoms): 1,148 to 1,350 s each on one H200."]}